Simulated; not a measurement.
{"formula": "GaAl11", "space_group": "P6/mmm", "property": "plasma frequency and Fermi velocity", "method": {"name": "r²SCAN", "program": "The DFT code and BoltzTraP2 26.3.1", "known_error": "In our tests on 28 metals, its plasma frequencies missed the measured ones by 13% in the median and were mostly too high, most of all in the magnets Fe and FeSn, at 1.7 and 2.6 times the measured."}, "notes": ["BoltzTraP2 interpolated the bands from 10465 irreducible k-points. The sums over the Fermi surface are at 300 K, without spin–orbit coupling. The plasma frequency is Drude's, unscreened. All electrons are taken to have one mean free path λ, which isn't calculated. Correlations that make electrons heavier are left out."], "values": {"plasma_frequency_eV": 9.87, "rms_fermi_velocity_1e5_m_per_s": 13.1, "resistivity_times_mean_free_path_1e-16_ohm_m2": 6.88, "lowest_plasma_frequency_eV": 9.73, "highest_plasma_frequency_eV": 9.93, "resistivity_times_mean_free_path_along_best_axis_1e-16_ohm_m2": 6.81, "resistivity_times_mean_free_path_along_worst_axis_1e-16_ohm_m2": 6.92}, "structure": {"cell": {"a": 9.01, "c": 2.827}, "sites": [["Ga", "1a", 0, 0, 0], ["Al", "2c", "1/3", "2/3", 0], ["Al", "3f", 0.5, 0, 0], ["Al", "6m", 0.1758, 0.3516, 0.5]], "relaxed_in": "r²SCAN", "starting_structure": "a calculated one from the Alexandria database"}, "ground_state": {"method": "r²SCAN", "program": "dft", "energy_above_hull_meV_per_atom": 117, "magnetic_order": "none"}, "notes_on_the_results": {"notes": ["The plasma frequency is 9.93 eV in the ab plane and 9.73 along c, with a root mean square of 9.87. On their own k-mesh, these sums have 0.36 states per eV and atom at the Fermi level.", "The resistivity times λ is 6.92 × 10⁻¹⁶ Ω m² in the ab plane and 6.81 along c, with a harmonic mean of 6.88."]}, "run_times": {"this_property": ["r²SCAN single point with band energies (12 atoms, 350 k-points, bands at 45 k-points): 15 s on 4 vCPUs (Intel Xeon).", "r²SCAN single point with band energies, 18 runs (12 atoms, 350 k-points): from 7 s (bands at 120 k-points) to 40 s (bands at 1,744 k-points) on 16 vCPUs (Intel Xeon), summing to 6.6 min.", "BoltzTraP2, band interpolation and Boltzmann transport, 5 runs (12 atoms, 10 bands): from 16 s (45 irreducible k-points) to 31 s (1,452 irreducible k-points) on 4 vCPUs (AMD EPYC), summing to 1.9 min.", "BoltzTraP2, band interpolation and Boltzmann transport, 2 runs (12 atoms, 10 bands): 1.7 min (3,910 irreducible k-points) and 15 min (10,465 irreducible k-points) on 32 vCPUs.", "Together these used 11 vCPU-hours."]}}